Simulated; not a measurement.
{"formula": "Sr2Ta2O7", "space_group": "Cmc2_1", "property": "Seebeck coefficient against doping and temperature", "of": {"carriers": "electrons"}, "method": {"name": "Boltzmann equation at a constant relaxation time, on HSE06's bands with spin–orbit coupling, as our own script fitted them to its levels and r²SCAN's", "program": "The DFT code and BoltzTraP2 26.3.1", "known_error": "In our only tests with gaps over 1 eV in r²SCAN, on three oxides and TiCoSb, whose gaps reach 2.2 eV, it fell short of all 14 measured coefficients, typically by a third. Our checks add no k-points between the lines that a note describes, so a value can occasionally be off by several times what they show, above all where many bands cross near an edge, as in a supercell."}, "notes": ["Each mass is that of one parabolic band with as many electrons and the same conductivity or Seebeck coefficient.", "While one sign of carrier conducts, the coefficient depends on how the relaxation time changes with energy, and not on its length. The second set of values has scattering in proportion to the density of states, which in doped crystals missed measurements by more, nearly always falling short, and sometimes had the wrong sign.", "Doping only moves the Fermi level in the static crystal's bands, which is crude at 10²¹ per cm³. Phonon drag and polarons are left out, and whether the crystal can be so doped or so heated isn't calculated.", "The remaining notes are on the crystal's structure and ground state.", "In a wide-gap oxide of Ti, V, Nb, Ta, Mo or W, the gap in r²SCAN is typically 0 to 15% below the measured edge of absorption, by our tests."], "caution": "Some of these results are doubtful; see the notes after them.", "structure": {"cell": {"a": 3.959, "b": 27.291, "c": 5.7}, "sites": [["Sr", "4a", 0, 0.0533, 0], ["Sr", "4a", 0, 0.2133, 0.4835], ["Ta", "4a", 0, 0.3402, 0.4918], ["Ta", "4a", 0, 0.4449, 0.9975], ["O", "4a", 0, 0.0471, 0.501], ["O", "4a", 0, 0.1494, 0.9979], ["O", "4a", 0, 0.292, 0.7231], ["O", "4a", 0, 0.2954, 0.2468], ["O", "4a", 0, 0.3985, 0.7515], ["O", "4a", 0, 0.403, 0.267], ["O", "4a", 0, 0.4978, 0.7411]], "relaxed_in": "r²SCAN", "starting_structure": "a calculated one from the Materials Project"}, "values": {"net_doping_per_cm3": [1e+18, 1e+19, 1e+20, 1e+21], "seebeck_coefficient_microvolt_per_K": {"300 K": [-503, -307, -131, -33], "600 K": [-591, -394, -203, -74], "900 K": [-649, -452, -259, -111]}, "seebeck_coefficient_with_scattering_by_density_of_states_microvolt_per_K": {"300 K": [-444, -251, -93, 0], "600 K": [-540, -343, -157, -20], "900 K": [-593, -395, -203, -55]}, "seebeck_coefficient_by_axis_microvolt_per_K": {"a": {"300 K": [-514, -318, -140, -32], "600 K": [-601, -403, -211, -76], "900 K": [-657, -459, -265, -113]}, "b": {"300 K": [-435, -237, -37, null], "600 K": [-494, -296, -95, null], "900 K": [-542, -344, -148, null]}, "c": {"300 K": [-494, -299, -119, -41], "600 K": [-575, -378, -186, -66], "900 K": [-631, -433, -241, -99]}}, "conductivity_over_relaxation_time_1e18_per_ohm_m_s": {"300 K": [0.029, 0.29, 2.6, 16], "600 K": [0.024, 0.24, 2.2, 15], "900 K": [0.02, 0.2, 1.9, 15]}, "conductivity_over_relaxation_time_by_axis_1e18_per_ohm_m_s": {"a": {"300 K": [0.063, 0.63, 6.0, 40], "600 K": [0.056, 0.56, 5.4, 40], "900 K": [0.05, 0.5, 4.8, 38]}, "b": {"300 K": [0.0079, 0.074, 0.38, null], "600 K": [0.0033, 0.032, 0.21, null], "900 K": [0.0017, 0.017, 0.13, null]}, "c": {"300 K": [0.016, 0.16, 1.4, 6.4], "600 K": [0.012, 0.12, 1.1, 6.1], "900 K": [0.0095, 0.094, 0.88, 5.8]}}, "fermi_level_above_the_conduction_band_bottom_eV": {"300 K": [-0.09, -0.02, 0.06, 0.28], "600 K": [-0.23, -0.11, 0.02, 0.26], "900 K": [-0.4, -0.22, -0.04, 0.24]}, "conductivity_mass_in_electron_masses": {"300 K": [0.97, 0.98, 1.1, 1.8], "600 K": [1.2, 1.2, 1.3, 1.8], "900 K": [1.4, 1.4, 1.4, 1.9]}, "seebeck_mass_in_electron_masses": {"300 K": [1.1, 1.1, 1.1, 1.1], "600 K": [1.1, 1.1, 1.1, 1.3], "900 K": [1.1, 1.1, 1.1, 1.4]}, "highest_power_factor_over_relaxation_time_1e10_W_per_m_K2_s": {"300 K": 4.5, "600 K": 9.7, "900 K": 18}, "doping_at_that_power_factor_per_cm3": {"300 K": 7e+19, "600 K": 2e+20, "900 K": 1e+21}, "seebeck_coefficient_at_that_power_factor_microvolt_per_K": {"300 K": -155, "600 K": -160, "900 K": -111}, "gap_of_these_bands_eV": 4.45}, "ground_state": {"method": "r²SCAN", "program": "dft", "energy_above_hull_meV_per_atom": 0, "magnetic_order": "none"}, "notes_on_the_results": {"notes": ["The bands are r²SCAN's, corrected by a fit to HSE06's own levels at 48 k-points. Near the edges the fit misses a point that is left out of it by about 10 meV, on average.", "The bands have a gap of 4.45 eV, against a gap of 3.46 eV in r²SCAN with spin–orbit coupling.", "The sums count the calculated bands' states within 1.2 eV of the band edges, with BoltzTraP2's limit on the Fermi function's argument (fd._FD_XMAX) set to 60. For the second set, our script finds the mean squared velocity at each energy in bins of 0.005 meV, on up to eight randomly shifted k-meshes.", "BoltzTraP2 interpolated the bands from 598 k-points that symmetry leaves distinct, and misses further points near the edges by about 1 meV. The crystal's lattice planes lie up to 13.6 Å apart, so each k-point near a band edge was put on a line of 16 across the zone, at right angles to those planes. As a check, the sums were repeated with lines of half as many, and with a Fourier series that is smoother from one line to the next, each time with other random shifts. That changes the given tables of Seebeck coefficients and conductivities by 2% or less, with a coefficient's size taken as at least 86 μV/K and at most 500. The values along an axis are null wherever it conducts under 2% as well as the best, since the fit's errors of a few meV can exceed the bands' own dispersion along it.", "The values without an axis are for grains of all orientations side by side. It can conduct under 5% as well along b as it does at best, so the coefficient there is of little use.", "The highest power factor is sought among the dopings of 10¹⁷ to 10²¹ per cm³ that give the coefficient the carriers' own sign, and leave the Fermi level within 0.5 eV of the gap. At 900 K it is still rising at one of those limits."]}, "run_times": {"this_property": ["r²SCAN+SOC single point with band energies, 13 runs (22 atoms, 40 k-points): from 67 s (bands at 19 k-points) to 12 min (bands at 78 k-points) on 16 vCPUs, summing to 54 min.", "Gaussian-process model of a hybrid's correction to the bands, 4 runs: 1 to 2 s each on 4 vCPUs (AMD EPYC), summing to 7 s.", "HSE06+SOC single point with band energies, 4 runs (22 atoms, 15 k-points, light settings): from 9.6 min (bands at 9 k-points) to 16 min (bands at 12 k-points) on 32 vCPUs (AMD EPYC), summing to 47 min.", "BoltzTraP2, band interpolation and Boltzmann transport, 3 runs (22 atoms, 36 bands): from 51 s (330 irreducible k-points) to 64 s (598 irreducible k-points) on 4 vCPUs (AMD EPYC), summing to 2.9 min.", "Together these used 40 vCPU-hours."]}}